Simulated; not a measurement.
{"formula": "AgCrSnS4", "space_group": "Imma", "property": "magnetic ground state among collinear orders", "method": {"name": "r²SCAN", "program": "dft", "known_error": "On insulators without a U in our tests, it told rightly whether a magnet has a net moment or is an antiferromagnet in 124 of 135, missed measured ordered moments by 0.4 μB on average, and gave an order to 9 of 22 that really have none. Its competing phases and elements may have used one too. Put on one zero, their energies agreed within 0.13 meV per atom in nine of ten, but about one magnetic run in fifty ended in another state."}, "notes": ["The moments are spins alone, and a site's is that within a sphere whose radius is about 0.4 of its atom's shortest bond.", "A label such as S1 counts that element's sites, in the structure's order.", "The values with spin–orbit coupling rest on a further run, with no atom moved and the spins started along c. All the others leave it out."], "caution": "Some of these results are doubtful; see the notes after them.", "values": {"magnetic_order": "antiferromagnetic", "kind_of_order_is_decided_in_this_method": true, "net_moment_μB_per_formula_unit": 0.0, "site_moments_μB": {"Cr": [2.76, -2.76], "S1": [0.07, -0.07], "S2": [0.03, -0.03]}, "with_spin_orbit": {"sizes_of_spin_moments_μB": {"Cr": 2.76}}, "without_it_on_the_same_k_points": {"sizes_of_spin_moments_μB": {"Cr": 2.76}}, "list_of_orders": [{"order": "the ground state's order (spins opposed in none of the Cr–Cr pairs at 3.65 Å and all at 6.45 Å)", "energy_meV_per_magnetic_atom": -16.9}, {"order": "spins opposed in none of the Cr–Cr pairs at 3.65 Å and half at 6.45 Å", "energy_meV_per_magnetic_atom": -9.0}, {"order": "parallel spins", "energy_meV_per_magnetic_atom": 0}, {"order": "spins opposed in half of the Cr–Cr pairs at 3.65 Å and half at 6.45 Å", "energy_meV_per_magnetic_atom": 1.3}, {"order": "spins opposed in all of the Cr–Cr pairs at 3.65 Å and all at 6.45 Å", "energy_meV_per_magnetic_atom": 12.3}]}, "structure": {"cell": {"a": 7.307, "b": 7.547, "c": 10.439}, "sites": [["Ag", "4e", 0, 0.25, 0.6419], ["Cr", "4c", 0.25, 0.25, 0.25], ["Sn", "4a", 0, 0, 0], ["S", "8h", 0, 0.0354, 0.2434], ["S", "8i", 0.2403, 0.25, 0.0166]], "relaxed_in": "r²SCAN", "starting_structure": "a calculated one from the Materials Project"}, "ground_state": {"method": "r²SCAN", "program": "dft", "energy_above_hull_meV_per_atom": 0}, "notes_on_the_results": {"notes": ["By their coarse meshes of k-points, the list's energies can be several meV off.", "Spins are parallel out to 3.65 Å, and opposed in all of the Cr–Cr pairs at 6.44 Å and in none at 7.31 Å. The spins form alternating (001) layers, 5.2 Å apart.", "This is the lowest state found from eight collinear starts. The list's distances and energies, per Cr, are from rougher runs with fewer k-points, on the structure relaxed from parallel spins. With the two compared states relaxed and with the full k-points, this state lies 17.2 meV per Cr below parallel spins. The list leaves out further states, from +16.0 up.", "Without a U, the gap in r²SCAN of a compound with moments on an open d shell can be several times too narrow."]}}